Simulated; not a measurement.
{"material": "amorphous SiO₂/largely crystalline HfO₂ with an oxide layer of 50% Ta and 50% Zr, at 10.9×10¹⁴ cations/cm²", "family": "thinner and thicker dipole layers between amorphous silica and largely crystalline hafnia", "design": {"dopant": "Ta", "codopant": "Zr", "share": 50, "cations": 12}, "added_cations_1e14_per_cm2": {"Ta": 5.44, "Zr": 5.44}, "method": "Learned potentials made this structure. NEP89 quenched the two films, and PET-MAD relaxed them, and then, with every mass set to 25 u, melted the middle of the stack at 5000 K, held it at 3200 K for 4.5 ps, cooled it to 1400 K in 9 ps and then to 100 K, and relaxed it. r²SCAN at 500 eV (PAW, Γ point, dipole correction) then relaxed it for up to 12 steps, towards 0.12 eV/Å. Atoms tagged 0 stayed where the potentials put them, and those tagged 2 moved as one body. The undoped stacks' and crystalline oxides' values were calculated beforehand in the DFT code, with the same PAW files. A threshold shift is the vacuum step of a blank, which is the same stack with a layer of HfO₂, less this stack's. The blank's layer has as many cations as this one. What HSE06 adds to the blank is taken from a blank with eight. No cell was tested for whether bonds still join the silica to the hafnia.", "check_against_measurements": "At this dose the method failed its check. With La, Al and Y, mean shifts from the blank were 0.37 V off, where predicting no shift gives 0.29, though the three came out in the measured order. From the stack with no layer, which wasn't the check's zero, they were 0.20 V off. The measured values were interpolated or scaled from other doses, and the other elements and quantities are unchecked at this one. Measured with Ta alone, in other stacks: about +0.1 V from a cap of unknown dose (Sato et al., VLSI Symposium 2008). No measured shift was compared for Zr.", "limits": "There is no silicon channel, gate metal or fixed charge, and the layer was put at the interface by hand. The potentials have no explicit long-range electrostatics. PET-MAD's energies favour large dipoles more than r²SCAN's do, so it probably exaggerates differences between layers. The slab's free faces can set its gap. The melt's height is fixed by an assumed volume for each oxide, which the added thickness mostly repeats.", "note": "This is one small glass. Its step scatters from glass to glass by 0.6 to 1.2 V, depending on the layer, so only the mean of many is a prediction. A state's shares are as the DFT code divides it among the atoms, and another division would give other shares.", "zero_of_the_shifts": "The blank only adds HfO₂ to HfO₂, which should shift nothing, yet its vacuum step lies 0.41 ± 0.05 V from that of the stack with no layer, for an unknown cause. So the zero of these shifts is unsure by about that much, and those from the blank were mostly more negative than the measured ones. This layer's mean shift is negative from the blank and positive from the stack with no layer, so the calculation doesn't show which way it moves a threshold.", "threshold_shift_of_all_cells_V": {"mean": -0.177, "standard_error": 0.065, "cells": 128, "mean_from_the_stack_with_no_layer": 0.232}, "r2SCAN": {"vacuum_step_hafnia_less_silica_eV": -1.331, "slab_gap_eV": 3.823, "highest_filled_state_shares": {"Si": 0.0, "O": 0.96, "Hf": 0.04, "Zr": 0.0, "Ta": 0.0}, "lowest_empty_state_shares": {"Si": 0.0, "O": 0.34, "Hf": 0.02, "Zr": 0.2, "Ta": 0.44}, "threshold_shift_V": -0.389, "largest_force_left_eV_per_angstrom": 0.038, "dopants": {"Ta": {"effective_coordination_number": 4.75, "oxygen_bond_angstrom": 1.93, "share_of_its_oxygens_on_Si": 0.14, "share_of_its_oxygens_on_Hf": 0.36}, "Zr": {"effective_coordination_number": 5.3, "oxygen_bond_angstrom": 2.077, "share_of_its_oxygens_on_Si": 0.37, "share_of_its_oxygens_on_Hf": 0.23}}, "Si_O_Si_bridges": 42, "oxygens_on_one_Si": 12, "O_O_bonds": 0}, "structure_from_the_learned_potentials": {"cell_angstrom": [10.5, 10.5, 31.0], "elements": "Si O O Si Si O O O O Si O O O Si O Si O Si O O O O Si O Si Si Si Si O O Si O O O Si Si Si Si O O O O Si O O O Si O O O O O O O O Si O O O O O O O O O Si O Si O Si O Si O O O Hf O O Hf O Hf Hf Hf O O Hf Hf O Hf O O O Hf O Hf O O O O O Hf Hf O O Hf O Hf O O O O O O Hf Hf O O Hf O O O O O Hf O Hf O O O Hf O Hf O O O Hf Hf O O Hf O O O O O O Zr O O O O O O Ta O O Ta O Zr O O O O Ta Zr O Zr O O Ta Zr O O O O Zr O O Ta O Ta O O", "tags": "011110101110101011011100011100110011010010000101001111111101111000100001212211212121211222211211112122212211112111122122121122222212211212112121111111111111111111111111111111111111111", "positions_angstrom": [[6.169, 8.598, 8.51], [0.045, 10.3, 12.286], [9.764, 3.186, 9.639], [9.244, 10.197, 11.283], [8.08, 4.17, 13.309], [3.147, 6.063, 6.75], [2.918, 5.282, 11.047], [7.966, 6.501, 6.007], [5.563, 8.398, 10.047], [8.095, 6.792, 12.159], [3.272, 2.476, 14.672], [3.481, 0.656, 8.17], [7.021, 2.953, 13.516], [1.668, 5.991, 7.44], [7.003, 9.493, 15.171], [1.436, 3.488, 6.141], [0.982, 8.409, 13.895], [0.344, 9.885, 13.849], [7.749, 8.847, 8.701], [10.195, 7.937, 17.145], [5.05, 1.256, 10.173], [1.415, 7.361, 11.501], [9.06, 3.06, 6.487], [9.16, 4.525, 7.131], [2.323, 1.757, 8.358], [10.283, 3.777, 11.04], [4.406, 5.085, 11.65], [1.682, 6.131, 10.469], [2.502, 4.258, 5.128], [5.231, 5.897, 5.35], [8.666, 7.739, 9.506], [9.03, 3.915, 12.04], [0.892, 1.212, 8.879], [1.892, 6.64, 8.92], [5.579, 8.046, 11.66], [9.938, 3.159, 15.124], [6.396, 6.218, 6.494], [0.705, 7.145, 12.947], [6.425, 4.864, 7.432], [9.197, 1.808, 7.52], [7.378, 5.58, 12.974], [5.918, 7.503, 7.35], [6.14, 3.351, 6.854], [2.119, 2.193, 6.805], [5.834, 2.175, 7.924], [2.945, 2.748, 9.508], [3.899, 4.96, 5.778], [4.753, 8.891, 12.784], [10.445, 3.09, 5.547], [4.702, 3.563, 6.105], [1.47, 5.933, 13.718], [3.568, 2.114, 12.127], [0.364, 5.223, 10.622], [0.863, 2.85, 11.772], [5.108, 6.501, 11.609], [4.112, 2.498, 10.643], [5.004, 3.863, 10.747], [9.137, 0.722, 10.039], [7.493, 2.953, 5.972], [4.5, 4.507, 13.166], [8.113, 6.589, 10.542], [9.448, 8.733, 10.551], [1.492, 0.408, 14.285], [9.209, 6.753, 8.338], [0.376, 6.528, 6.52], [5.028, 0.92, 8.589], [8.054, 0.07, 12.327], [9.854, 1.72, 9.003], [5.696, 10.062, 8.089], [9.309, 6.097, 6.89], [1.32, 4.409, 7.501], [1.584, 5.099, 15.096], [7.293, 10.156, 24.054], [5.177, 9.842, 18.336], [2.039, 2.42, 25.82], [5.543, 3.792, 24.344], [5.591, 6.297, 21.949], [0.505, 6.297, 20.032], [3.795, 6.375, 25.447], [2.033, 8.82, 22.11], [2.042, 3.79, 24.347], [5.588, 10.041, 20.433], [9.042, 9.042, 24.347], [2.574, 2.23, 17.714], [5.545, 5.23, 25.871], [7.291, 2.179, 21.684], [0.254, 7.606, 21.72], [7.291, 7.63, 23.863], [0.295, 6.377, 25.447], [0.29, 7.629, 23.863], [9.042, 7.671, 25.82], [5.524, 3.516, 22.174], [2.059, 10.053, 20.386], [5.544, 10.48, 25.87], [2.059, 4.893, 20.589], [3.806, 8.683, 20.186], [10.213, 2.913, 16.671], [9.036, 3.512, 22.187], [2.04, 7.67, 25.822], [9.584, 6.963, 12.813], [2.042, 9.041, 24.348], [7.294, 6.377, 25.446], [3.787, 7.629, 23.864], [5.58, 1.003, 21.9], [0.293, 1.127, 25.445], [0.292, 10.154, 24.057], [0.302, 2.147, 21.75], [5.546, 8.804, 22.15], [2.027, 0.984, 21.926], [0.528, 5.63, 16.196], [0.289, 2.378, 23.861], [9.055, 6.28, 21.811], [0.19, 3.605, 20.253], [8.975, 4.873, 20.45], [7.347, 7.558, 21.732], [9.042, 10.48, 25.87], [3.786, 2.378, 23.861], [5.427, 4.825, 20.546], [0.294, 4.906, 24.057], [2.043, 10.479, 25.871], [1.98, 3.527, 22.18], [5.54, 2.422, 25.816], [7.029, 0.992, 19.793], [3.781, 7.383, 21.777], [2.045, 5.229, 25.872], [3.793, 1.128, 25.445], [9.04, 2.422, 25.816], [3.793, 4.905, 24.057], [5.54, 7.671, 25.818], [9.043, 3.792, 24.345], [0.697, 1.079, 19.791], [7.293, 1.128, 25.443], [3.792, 10.154, 24.057], [9.057, 1.014, 21.552], [1.975, 6.306, 22.064], [5.542, 9.042, 24.346], [3.79, 2.115, 21.726], [7.288, 2.381, 23.86], [3.719, 3.52, 20.282], [9.017, 10.414, 19.795], [9.044, 5.23, 25.87], [9.052, 8.705, 22.299], [7.294, 4.907, 24.055], [0.159, 9.094, 20.218], [7.092, 8.053, 12.314], [7.546, 1.442, 16.25], [7.744, 0.838, 14.158], [8.907, 4.34, 14.712], [5.467, 7.21, 18.258], [5.626, 0.996, 14.039], [2.977, 4.958, 15.86], [5.326, 3.645, 15.776], [4.066, 0.342, 16.028], [4.981, 2.922, 14.129], [7.283, 3.624, 20.254], [5.272, 2.12, 17.976], [0.537, 6.396, 17.94], [7.426, 9.024, 20.307], [1.873, 2.071, 13.29], [7.672, 7.195, 16.543], [4.203, 8.289, 16.092], [0.958, 3.622, 14.568], [9.515, 9.793, 14.845], [3.964, 8.179, 17.938], [0.616, 2.667, 18.389], [5.256, 4.792, 18.41], [5.046, 9.571, 14.691], [1.664, 4.559, 18.437], [3.802, 0.79, 20.08], [3.871, 0.726, 17.789], [7.09, 5.868, 17.948], [9.24, 5.577, 18.452], [2.299, 7.16, 18.029], [7.504, 3.911, 17.492], [2.556, 9.864, 18.268], [3.918, 3.872, 17.283], [9.088, 1.778, 18.705], [3.726, 5.999, 20.279], [8.629, 8.784, 16.371], [8.442, 9.796, 17.861], [7.311, 2.148, 17.907], [9.548, 1.887, 14.228], [7.215, 6.11, 20.007]]}, "structure_after_r2SCAN": {"cell_angstrom": [10.5, 10.5, 31.0], "elements": "Si O O Si Si O O O O Si O O O Si O Si O Si O O O O Si O Si Si Si Si O O Si O O O Si Si Si Si O O O O Si O O O Si O O O O O O O O Si O O O O O O O O O Si O Si O Si O Si O O O Hf O O Hf O Hf Hf Hf O O Hf Hf O Hf O O O Hf O Hf O O O O O Hf Hf O O Hf O Hf O O O O O O Hf Hf O O Hf O O O O O Hf O Hf O O O Hf O Hf O O O Hf Hf O O Hf O O O O O O Zr O O O O O O Ta O O Ta O Zr O O O O Ta Zr O Zr O O Ta Zr O O O O Zr O O Ta O Ta O O", "tags": "011110101110101011011100011100110011010010000101001111111101111000100001212211212121211222211211112122212211112111122122121122222212211212112121111111111111111111111111111111111111111", "positions_angstrom": [[6.169, 8.598, 8.51], [0.006, 10.344, 12.215], [9.74, 3.202, 9.58], [9.213, 10.185, 11.213], [7.94, 4.177, 13.156], [3.147, 6.063, 6.75], [2.817, 5.286, 11.036], [7.966, 6.501, 6.007], [5.51, 8.418, 9.995], [7.975, 6.827, 12.114], [3.132, 2.561, 14.593], [3.481, 0.656, 8.17], [6.886, 2.951, 13.313], [1.668, 5.991, 7.44], [6.848, 9.514, 14.965], [1.436, 3.488, 6.141], [0.872, 8.448, 13.831], [0.242, 9.93, 13.787], [7.749, 8.847, 8.701], [9.991, 7.958, 16.902], [5.038, 1.276, 10.17], [1.319, 7.436, 11.422], [9.06, 3.06, 6.487], [9.16, 4.525, 7.131], [2.323, 1.757, 8.358], [10.224, 3.821, 10.974], [4.323, 5.114, 11.578], [1.612, 6.167, 10.452], [2.502, 4.258, 5.128], [5.231, 5.897, 5.35], [8.658, 7.74, 9.485], [8.943, 3.951, 11.93], [0.892, 1.212, 8.879], [1.892, 6.64, 8.92], [5.476, 8.061, 11.584], [9.79, 3.165, 14.907], [6.396, 6.218, 6.494], [0.584, 7.209, 12.853], [6.425, 4.864, 7.432], [9.197, 1.808, 7.52], [7.243, 5.594, 12.866], [5.918, 7.503, 7.35], [6.14, 3.351, 6.854], [2.119, 2.193, 6.805], [5.834, 2.175, 7.924], [2.936, 2.766, 9.483], [3.899, 4.96, 5.778], [4.574, 8.922, 12.616], [10.445, 3.09, 5.547], [4.702, 3.563, 6.105], [1.352, 5.96, 13.538], [3.543, 2.167, 12.098], [0.274, 5.285, 10.586], [0.811, 2.883, 11.681], [5.021, 6.523, 11.505], [4.1, 2.525, 10.608], [4.959, 3.906, 10.682], [9.109, 0.715, 9.988], [7.493, 2.953, 5.972], [4.418, 4.558, 13.09], [8.021, 6.631, 10.502], [9.466, 8.722, 10.509], [1.363, 0.462, 14.27], [9.209, 6.753, 8.338], [0.376, 6.528, 6.52], [5.028, 0.92, 8.589], [7.973, 0.018, 12.196], [9.854, 1.72, 9.003], [5.696, 10.062, 8.089], [9.309, 6.097, 6.89], [1.32, 4.409, 7.501], [1.429, 5.129, 14.91], [7.045, 10.195, 23.741], [4.945, 9.84, 18.064], [1.791, 2.459, 25.506], [5.295, 3.831, 24.031], [5.354, 6.329, 21.653], [0.266, 6.321, 19.764], [3.547, 6.414, 25.134], [1.795, 8.848, 21.803], [1.794, 3.829, 24.033], [5.34, 10.069, 20.15], [8.794, 9.081, 24.034], [2.373, 2.246, 17.465], [5.297, 5.269, 25.557], [7.046, 2.202, 21.389], [0.012, 7.638, 21.417], [7.043, 7.669, 23.549], [0.047, 6.416, 25.134], [0.042, 7.668, 23.549], [8.794, 7.71, 25.507], [5.283, 3.551, 21.864], [1.826, 10.078, 20.094], [5.296, 10.519, 25.556], [1.826, 4.923, 20.299], [3.568, 8.7, 19.89], [10.03, 2.877, 16.44], [8.782, 3.554, 21.886], [1.792, 7.709, 25.509], [9.458, 7.026, 12.77], [1.794, 9.08, 24.035], [7.046, 6.416, 25.133], [3.539, 7.668, 23.55], [5.334, 1.033, 21.617], [0.045, 1.166, 25.131], [0.044, 10.193, 23.743], [0.072, 2.164, 21.456], [5.289, 8.834, 21.849], [1.798, 1.003, 21.657], [0.323, 5.649, 15.952], [0.041, 2.417, 23.547], [8.816, 6.319, 21.521], [-0.059, 3.628, 19.975], [8.737, 4.896, 20.174], [7.101, 7.572, 21.426], [8.794, 10.519, 25.557], [3.538, 2.417, 23.548], [5.191, 4.856, 20.248], [0.046, 4.945, 23.744], [1.795, 10.518, 25.558], [1.739, 3.552, 21.873], [5.292, 2.46, 25.502], [6.79, 1.009, 19.524], [3.539, 7.405, 21.478], [1.797, 5.268, 25.558], [3.545, 1.166, 25.132], [8.792, 2.46, 25.503], [3.545, 4.944, 23.743], [5.292, 7.71, 25.505], [8.795, 3.831, 24.031], [0.503, 1.118, 19.538], [7.045, 1.167, 25.13], [3.544, 10.193, 23.744], [8.818, 1.055, 21.27], [1.739, 6.334, 21.775], [5.294, 9.081, 24.032], [3.548, 2.143, 21.422], [7.04, 2.42, 23.546], [3.478, 3.543, 19.973], [8.768, 10.403, 19.549], [8.796, 5.269, 25.557], [8.81, 8.758, 21.972], [7.046, 4.946, 23.741], [-0.069, 9.117, 19.914], [6.958, 8.07, 12.296], [7.383, 1.461, 16.026], [7.606, 0.859, 13.976], [8.742, 4.341, 14.565], [5.244, 7.2, 17.995], [5.495, 0.994, 13.849], [2.828, 5.032, 15.658], [5.229, 3.666, 15.579], [3.856, 0.354, 15.759], [4.858, 2.913, 13.953], [7.052, 3.621, 19.94], [5.065, 2.098, 17.712], [0.305, 6.418, 17.69], [7.164, 9.039, 20.022], [1.773, 2.079, 13.207], [7.468, 7.19, 16.256], [3.992, 8.294, 15.847], [0.814, 3.649, 14.385], [9.365, 9.843, 14.694], [3.739, 8.172, 17.689], [0.422, 2.674, 18.142], [5.063, 4.782, 18.134], [4.886, 9.574, 14.509], [1.426, 4.575, 18.181], [3.566, 0.812, 19.792], [3.643, 0.73, 17.518], [6.878, 5.875, 17.654], [9.01, 5.612, 18.186], [2.074, 7.173, 17.797], [7.334, 3.92, 17.247], [2.321, 9.879, 17.982], [3.742, 3.855, 17.008], [8.878, 1.748, 18.456], [3.495, 6.022, 19.991], [8.412, 8.794, 16.14], [8.19, 9.773, 17.64], [7.111, 2.168, 17.68], [9.418, 1.906, 13.993], [6.983, 6.12, 19.728]]}, "run_times": ["melt and quench of 2 cells with the learned potential PET-MAD, 64 runs (183 atoms): 2,191 to 5,471 s each on 4 vCPUs (AMD EPYC, Intel Xeon).", "r²SCAN relaxation, 128 runs (183 atoms): 156 to 1,100 s each on 16 vCPUs (AMD EPYC, Intel Xeon).", "HSE06 single point, 4 runs (183 atoms): 549 to 808 s each on 16 vCPUs (AMD EPYC)."]}